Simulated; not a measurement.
{"formula": "Ca(SH)I", "space_group": "P6_3mc", "property": "electric field gradients and quadrupole couplings", "method": {"name": "r²SCAN+rVV10", "program": "dft", "known_error": "In our tests on 74 crystals, 83 quadrupole couplings of various elements lay typically 10% from the measured ones, and within 25% four times in five, though small ones can be far off."}, "notes": ["The gradients are for atoms at rest. Vzz is the tensor's principal value of largest size. A coupling is the size of eQVzz/h, for the isotope's tabulated quadrupole moment Q (Stone, IAEA, INDC(NDS)-0833, 2021).", "Spin–orbit coupling is left out, which can move the gradients at and beside I. In our tests it moved some heavy elements' by next to nothing, and Bi's in Bi₂Se₃ by over half.", "Our tests had no ²H.", "The remaining notes are on the crystal's structure and ground state.", "The gap in r²SCAN+rVV10 is typically 20 to 30% too narrow, by our tests.", "With spin–orbit coupling a gap in r²SCAN+rVV10 is usually too narrow, so it needn't be nearer the real one than the gap without."], "structure": {"cell": {"a": 4.449, "c": 12.577}, "sites": [["Ca", "2b", "1/3", "2/3", 0], ["H", "2a", 0, 0, 0.1948], ["S", "2a", 0, 0, 0.088], ["I", "2b", "1/3", "2/3", 0.3472]], "relaxed_in": "r²SCAN+rVV10", "starting_structure": "a calculated one, made by putting other elements into a structure from the Materials Project or the Crystallography Open Database and relaxing it with the learned potential PET-OMat"}, "values": {"sites": {"Ca": {"Vzz_1e21_V_per_m2": 1.57, "asymmetry": 0.0, "isotope": "43Ca", "quadrupole_coupling_size_MHz": 1.55, "highest_NQR_line_MHz": 0.332}, "H": {"Vzz_1e21_V_per_m2": 2.2, "asymmetry": 0.0, "isotope": "2H", "quadrupole_coupling_size_MHz": 0.152, "highest_NQR_line_MHz": 0.114}, "S": {"Vzz_1e21_V_per_m2": 15.9, "asymmetry": 0.0, "isotope": "33S", "quadrupole_coupling_size_MHz": 26.6, "highest_NQR_line_MHz": 13.3}, "I": {"Vzz_1e21_V_per_m2": -1.23, "asymmetry": 0.0, "Vzz_axis": "along c", "isotope": "127I", "quadrupole_coupling_size_MHz": 20.4, "highest_NQR_line_MHz": 6.13}}}, "ground_state": {"method": "r²SCAN+rVV10", "program": "dft", "energy_above_hull_meV_per_atom": 15, "magnetic_order": "none"}, "notes_on_the_results": {"notes": ["By Löwdin's projections, I's p orbital along the axis of Vzz holds 1.83 electrons, and the two across it 1.83 each on average. These counts move charge from anions to cations, so they compare only between sites with like neighbours, and to about 0.03 electron. In our tests an imbalance of under 0.2 electron followed the gradient poorly."]}, "run_times": {"this_property": ["r²SCAN+rVV10 single point with electric field gradients (8 atoms, 243 k-points): 21 s on 4 vCPUs (Intel Xeon).", "r²SCAN+rVV10 single point (8 atoms, 243 k-points): 22 s on 4 vCPUs (Intel Xeon).", "Together these used 2.9 vCPU-minutes."]}}